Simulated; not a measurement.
{"formula": "CaMnP2O7", "space_group": "P-1", "property": "magnetic ground state among collinear orders", "method": {"name": "r²SCAN+U (U = 1.7 eV on Mn)", "program": "dft", "known_error": "On oxides and halides with a U in our tests, it told rightly whether a magnet has a net moment or is an antiferromagnet in 158 of 184, missed measured ordered moments by 0.3 μB on average, and gave an order to 10 of 11 that really have none."}, "notes": ["The moments are spins alone, and a site's is that within a sphere whose radius is about 0.4 of its atom's shortest bond.", "A label such as O5 counts that element's sites, in the structure's order.", "In our tests on oxides of divalent Mn or Ni, the gap in r²SCAN with a U was mostly too narrow, by up to 1.8 eV."], "caution": "Some of these results are doubtful; see the notes after them.", "values": {"magnetic_order": "antiferromagnetic", "kind_of_order_is_decided_in_this_method": true, "net_moment_μB_per_formula_unit": 0.0, "site_moments_μB": {"Mn": [4.3, -4.3], "O5": [0.03, -0.03]}, "list_of_orders": [{"order": "the ground state's order (spins opposed in none of the Mn–Mn pairs at 3.46 Å, none at 4.87 Å, all at 5.18 Å and all at 5.37 Å)", "energy_meV_per_magnetic_atom": -1.7}, {"order": "spins opposed in none of the Mn–Mn pairs at 3.46 Å, all at 4.87 Å, all at 5.18 Å and all at 5.37 Å", "energy_meV_per_magnetic_atom": -1.4}, {"order": "spins opposed in none of the Mn–Mn pairs at 3.46 Å, all at 4.87 Å, none at 5.18 Å and all at 5.37 Å", "energy_meV_per_magnetic_atom": -1.2}, {"order": "spins opposed in none of the Mn–Mn pairs at 3.46 Å, none at 4.87 Å, none at 5.18 Å and all at 5.37 Å", "energy_meV_per_magnetic_atom": -0.9}, {"order": "spins opposed in all of the Mn–Mn pairs at 3.46 Å, none at 4.87 Å, all at 5.18 Å and all at 5.37 Å", "energy_meV_per_magnetic_atom": -0.7}, {"order": "parallel spins", "energy_meV_per_magnetic_atom": 0}]}, "structure": {"cell": {"a": 6.548, "b": 6.643, "c": 6.606, "alpha": 65.95, "beta": 83.13, "gamma": 87.22}, "sites": [["Ca", "2i", 0.1298, 0.3143, 0.2358], ["Mn", "2i", 0.3498, 0.7331, 0.3951], ["P", "2i", 0.1458, 0.2406, 0.7357], ["P", "2i", 0.3675, 0.8184, 0.8639], ["O", "2i", 0.02, 0.8086, 0.3823], ["O", "2i", 0.0672, 0.3574, 0.8821], ["O", "2i", 0.2364, 0.0162, 0.9017], ["O", "2i", 0.2539, 0.759, 0.7095], ["O", "2i", 0.3219, 0.3612, 0.5554], ["O", "2i", 0.3674, 0.644, 0.1005], ["O", "2i", 0.4192, 0.0859, 0.2425]], "relaxed_in": "r²SCAN+U (U = 1.7 eV on Mn)", "starting_structure": "a measured one from the Crystallography Open Database"}, "ground_state": {"method": "r²SCAN+U", "program": "dft", "energy_above_hull_meV_per_atom": 0}, "notes_on_the_results": {"notes": ["By their coarse meshes of k-points, the list's energies can be several meV off.", "Spins are parallel out to 4.87 Å, and opposed in all of the Mn–Mn pairs at 5.18 Å and in all at 5.37 Å. The spins form alternating (1 0 −1) layers, 4.2 Å apart.", "This is the lowest state found from 16 collinear starts. The list's distances and energies, per Mn, are from rougher runs with fewer k-points, on the structure relaxed from parallel spins. With the full k-points, and relaxed only where that promised a gain, this state lies 1.7 meV per Mn below parallel spins. The list leaves out further states, from −0.8 up."]}}